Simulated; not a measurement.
{"material": "amorphous SiO₂/largely crystalline HfO₂ with an oxide layer of 75% W and 25% Rb", "family": "dipole layers between amorphous silica and largely crystalline hafnia", "design": {"dopant": "W", "codopant": "Rb", "share": 25}, "added_cations_1e14_per_cm2": {"Rb": 1.81, "W": 5.44}, "method": "Learned potentials made this structure. NEP89 quenched the two films, and PET-MAD relaxed them, and then, with every mass set to 25 u, melted the middle of the stack at 5000 K, held it at 3200 K for 4.5 ps, cooled it to 1400 K in 9 ps and then to 100 K, and relaxed it. r²SCAN at 500 eV (PAW, Γ point, dipole correction) then relaxed it for up to 12 steps, towards 0.12 eV/Å. Atoms tagged 0 stayed where the potentials put them, and those tagged 2 moved as one body. The undoped stacks' and crystalline oxides' values were calculated beforehand in the DFT code, with the same PAW files. A threshold shift is the vacuum step of a blank, which is the same stack with a layer of HfO₂, less this stack's.", "check_against_measurements": "This method missed its check: for six elements, differences between mean shifts were 0.32 V off, where 0.25 was allowed and predicting no change gives 0.44. That supports a large change's direction, and not its size. The other quantities are unchecked. No measured shift was compared for Rb. No measured shift was compared for W.", "limits": "There is no silicon channel, gate metal or fixed charge, and the layer was put at the interface by hand. The potentials have no explicit long-range electrostatics. PET-MAD's energies favour large dipoles more than r²SCAN's do, so it probably exaggerates differences between layers. The slab's free faces can set its gap. The melt's height is fixed by an assumed volume for each oxide, which the added thickness mostly repeats.", "note": "This is one small glass. Its step scatters from glass to glass by 0.6 to 1.2 V, depending on the layer, so only the mean of many is a prediction. A state's shares are as the DFT code divides it among the atoms, and another division would give other shares.", "zero_of_the_shifts": "The blank only adds HfO₂ to HfO₂, which should shift nothing, yet its vacuum step lies 0.26 ± 0.05 V from that of the stack with no layer, for an unknown cause. So the zero of these shifts is unsure by about that much, and those from the blank were mostly more negative than the measured ones.", "threshold_shift_of_all_cells_V": {"mean": -0.943, "standard_error": 0.091, "cells": 125, "mean_from_the_stack_with_no_layer": -0.665}, "r2SCAN": {"vacuum_step_hafnia_less_silica_eV": -2.155, "slab_gap_eV": 2.619, "highest_filled_state_shares": {"Si": 0.03, "O": 0.96, "Hf": 0.0, "W": 0.01, "Rb": 0.0}, "lowest_empty_state_shares": {"Si": 0.0, "O": 0.35, "Hf": 0.07, "W": 0.57, "Rb": 0.0}, "threshold_shift_V": 0.371, "largest_force_left_eV_per_angstrom": 0.567, "dopants": {"Rb": {"effective_coordination_number": 5.75, "oxygen_bond_angstrom": 2.965, "share_of_its_oxygens_on_Si": 0.46, "share_of_its_oxygens_on_Hf": 0.31}, "W": {"effective_coordination_number": 4.16, "oxygen_bond_angstrom": 1.813, "share_of_its_oxygens_on_Si": 0.31, "share_of_its_oxygens_on_Hf": 0.27}}, "Si_O_Si_bridges": 42, "oxygens_on_one_Si": 12, "O_O_bonds": 0}, "structure_from_the_learned_potentials": {"cell_angstrom": [10.5, 10.5, 31.0], "elements": "Si Si Si O O Si O Si O O O O O Si O Si O Si O O O Si O O Si O O O O O Si Si Si O Si Si O Si O O O O Si O Si O O O O O Si Si O O O Si Si O O O Si O O Si O O O O O O O O O O Hf O Hf Hf Hf O O Hf O O O O O O Hf Hf O Hf Hf O O Hf Hf O O Hf Hf Hf O O O Hf O Hf O Hf Hf O O O O O Hf O O Hf O O O O O O O O O O Hf O O O O O Hf O O Hf O O O Hf O O O W O O W O O O W O Rb W Rb O O O O W O O O W O O O", "tags": "011111111000010101011101111100100011001111100111110000000001000010010111211122221121122112212122121221212111221211121122111121211211222121222221111111111111111111111111111", "positions_angstrom": [[6.223, 4.49, 6.816], [5.803, 4.293, 9.837], [8.217, 2.781, 10.913], [2.269, 2.327, 11.444], [8.168, 9.193, 18.543], [1.582, 5.94, 10.765], [1.037, 4.828, 9.742], [6.054, 4.06, 17.956], [2.45, 8.225, 16.879], [4.187, 0.811, 6.165], [7.568, 8.087, 6.267], [6.368, 3.982, 8.344], [7.666, 4.291, 6.068], [4.694, 3.426, 14.078], [9.73, 7.758, 7.748], [5.866, 10.068, 13.907], [4.166, 2.169, 8.36], [7.426, 2.397, 13.868], [9.373, 4.705, 8.002], [8.241, 2.598, 12.52], [4.941, 8.116, 10.933], [3.072, 5.951, 13.472], [4.89, 8.663, 6.62], [9.165, 2.657, 18.166], [3.935, 8.654, 12.052], [5.464, 5.837, 9.952], [8.518, 2.621, 15.095], [6.982, 9.748, 11.13], [3.679, 10.112, 8.459], [10.27, 10.38, 7.476], [7.378, 10.471, 9.76], [9.988, 9.17, 8.49], [6.169, 7.696, 7.076], [6.127, 0.39, 8.641], [6.081, 7.298, 10.157], [3.897, 2.413, 11.313], [9.416, 6.224, 5.719], [9.2, 7.764, 6.213], [9.578, 3.395, 10.308], [2.155, 5.403, 12.208], [2.475, 5.979, 14.986], [0.568, 7.22, 11.065], [1.656, 8.248, 10.327], [8.571, 9.499, 9.167], [10.389, 3.931, 9.015], [4.343, 4.949, 13.616], [7.987, 1.436, 10.089], [6.997, 3.828, 10.792], [2.606, 6.939, 9.924], [2.242, 0.426, 13.88], [9.216, 4.729, 6.372], [3.746, 9.859, 6.839], [6.428, 7.874, 8.7], [5.076, 3.48, 6.21], [2.205, 9.547, 6.298], [0.645, 10.102, 6.142], [0.906, 2.618, 6.473], [0.977, 9.071, 9.11], [0.717, 1.18, 5.671], [4.431, 3.636, 10.428], [3.995, 2.358, 6.739], [5.842, 6.102, 6.778], [2.51, 2.918, 6.347], [4.596, 0.791, 9.122], [4.402, 1.007, 10.683], [0.59, 2.769, 8.093], [10.373, 3.712, 5.796], [2.555, 9.169, 11.327], [10.183, 8.895, 5.447], [4.644, 9.848, 12.88], [6.654, 0.98, 13.925], [6.322, 3.535, 14.232], [9.781, 4.66, 23.73], [0.714, 3.234, 20.957], [7.914, 4.964, 19.972], [1.47, 5.535, 17.862], [1.032, 0.525, 24.023], [6.28, 8.434, 25.12], [2.776, 3.187, 25.123], [6.28, 9.907, 23.731], [4.591, 3.305, 21.637], [9.722, 1.996, 21.452], [6.28, 1.935, 23.538], [0.99, 0.84, 21.913], [7.935, 0.831, 21.943], [4.528, 1.89, 25.496], [1.03, 1.895, 25.496], [4.652, 0.804, 21.779], [6.304, 2.133, 21.357], [9.78, 3.189, 25.123], [2.782, 9.91, 23.737], [9.916, 7.277, 21.32], [6.277, 3.186, 25.122], [2.708, 8.808, 19.936], [1.03, 7.143, 25.496], [9.783, 8.438, 25.124], [4.342, 9.951, 20.26], [2.781, 1.938, 23.537], [2.972, 6.193, 19.858], [4.53, 0.523, 24.022], [4.528, 5.772, 24.016], [4.489, 4.848, 20.271], [6.283, 7.184, 23.534], [4.508, 6.046, 21.932], [8.026, 1.891, 25.494], [1.02, 9.856, 20.362], [6.05, 3.56, 19.566], [2.685, 2.251, 21.33], [8.031, 7.14, 25.489], [1.03, 5.777, 24.02], [6.302, 7.5, 21.494], [1.026, 4.337, 25.549], [9.658, 0.469, 20.063], [2.863, 3.679, 19.904], [6.207, 9.082, 20.242], [4.529, 4.332, 25.544], [1.271, 4.969, 19.742], [1.116, 6.002, 21.718], [9.786, 1.94, 23.539], [2.781, 8.436, 25.122], [4.454, 8.548, 21.759], [6.213, 6.142, 20.027], [9.558, 9.274, 12.022], [8.117, 3.298, 21.131], [8.028, 4.333, 25.545], [4.736, 7.45, 16.541], [9.783, 9.91, 23.736], [8.041, 6.11, 21.815], [4.648, 4.855, 17.812], [6.279, 4.657, 23.73], [2.766, 7.426, 21.474], [9.77, 5.654, 19.886], [4.532, 7.138, 25.489], [2.779, 7.187, 23.536], [9.791, 7.189, 23.537], [1.053, 8.603, 21.926], [8.029, 5.772, 24.018], [8.244, 8.621, 21.369], [2.777, 4.66, 23.734], [8.03, 0.522, 24.023], [4.532, 9.58, 25.547], [8.029, 9.582, 25.548], [1.032, 9.586, 25.553], [3.01, 6.199, 16.871], [6.403, 2.694, 17.093], [3.069, 0.318, 16.51], [5.216, 9.81, 15.381], [1.457, 1.744, 13.055], [4.719, 9.656, 18.24], [7.477, 7.146, 10.977], [8.17, 2.103, 16.85], [8.153, 0.402, 16.76], [10.401, 8.353, 19.728], [1.504, 2.971, 14.4], [8.138, 8.35, 12.288], [2.703, 0.8, 19.989], [10.357, 9.312, 15.172], [2.184, 1.919, 16.053], [7.017, 6.336, 15.306], [3.919, 2.82, 15.328], [0.553, 1.271, 16.153], [10.367, 1.205, 12.776], [8.763, 7.114, 13.36], [4.047, 9.171, 16.692], [3.58, 7.453, 13.102], [2.195, 2.915, 17.437], [6.727, 0.916, 19.727], [7.931, 9.981, 20.017], [4.446, 2.44, 12.814], [7.416, 4.937, 17.941], [6.999, 8.926, 13.728]]}, "structure_after_r2SCAN": {"cell_angstrom": [10.5, 10.5, 31.0], "elements": "Si Si Si O O Si O Si O O O O O Si O Si O Si O O O Si O O Si O O O O O Si Si Si O Si Si O Si O O O O Si O Si O O O O O Si Si O O O Si Si O O O Si O O Si O O O O O O O O O O Hf O Hf Hf Hf O O Hf O O O O O O Hf Hf O Hf Hf O O Hf Hf O O Hf Hf Hf O O O Hf O Hf O Hf Hf O O O O O Hf O O Hf O O O O O O O O O O Hf O O O O O Hf O O Hf O O O Hf O O O W O O W O O O W O Rb W Rb O O O O W O O O W O O O", "tags": "011111111000010101011101111100100011001111100111110000000001000010010111211122221121122112212122121221212111221211121122111121211211222121222221111111111111111111111111111", "positions_angstrom": [[6.223, 4.49, 6.816], [5.808, 4.318, 9.82], [8.21, 2.79, 10.92], [2.203, 2.451, 11.206], [8.169, 9.61, 18.632], [1.582, 5.952, 10.745], [1.025, 4.847, 9.734], [5.904, 4.326, 18.04], [2.357, 8.381, 16.798], [4.187, 0.811, 6.165], [7.568, 8.087, 6.267], [6.368, 3.982, 8.344], [7.666, 4.291, 6.068], [4.582, 3.538, 14.028], [9.73, 7.758, 7.748], [5.831, 10.112, 13.876], [4.166, 2.169, 8.36], [7.328, 2.461, 13.829], [9.373, 4.705, 8.002], [8.23, 2.663, 12.542], [4.936, 8.083, 10.984], [2.986, 6.029, 13.464], [4.89, 8.663, 6.62], [8.834, 2.46, 18.097], [3.906, 8.692, 12.035], [5.491, 5.859, 9.955], [8.339, 2.587, 15.131], [6.94, 9.736, 11.099], [3.679, 10.112, 8.459], [10.27, 10.38, 7.476], [7.374, 10.476, 9.745], [9.988, 9.17, 8.49], [6.169, 7.696, 7.076], [6.127, 0.39, 8.641], [6.089, 7.317, 10.162], [3.837, 2.498, 11.21], [9.416, 6.224, 5.719], [9.2, 7.764, 6.213], [9.567, 3.412, 10.31], [2.128, 5.416, 12.197], [2.323, 6.09, 14.954], [0.597, 7.246, 11.08], [1.675, 8.254, 10.299], [8.571, 9.499, 9.167], [10.389, 3.931, 9.015], [4.287, 5.095, 13.662], [7.983, 1.43, 10.122], [6.963, 3.805, 10.795], [2.611, 6.94, 9.901], [2.218, 0.544, 13.532], [9.216, 4.729, 6.372], [3.746, 9.859, 6.839], [6.428, 7.874, 8.7], [5.076, 3.48, 6.21], [2.205, 9.547, 6.298], [0.645, 10.102, 6.142], [0.906, 2.618, 6.473], [0.977, 9.071, 9.11], [0.717, 1.18, 5.671], [4.396, 3.714, 10.351], [3.995, 2.358, 6.739], [5.842, 6.102, 6.778], [2.51, 2.918, 6.347], [4.596, 0.791, 9.122], [4.404, 1.073, 10.679], [0.59, 2.769, 8.093], [10.373, 3.712, 5.796], [2.557, 9.21, 11.271], [10.183, 8.895, 5.447], [4.602, 9.876, 12.871], [6.505, 1.07, 13.819], [6.212, 3.591, 14.166], [9.671, 5.009, 23.786], [0.57, 3.54, 20.957], [7.796, 5.261, 20.038], [1.408, 5.697, 17.879], [0.922, 0.874, 24.079], [6.171, 8.782, 25.176], [2.667, 3.536, 25.178], [6.171, 10.256, 23.787], [4.456, 3.641, 21.705], [9.615, 2.308, 21.516], [6.17, 2.284, 23.594], [0.909, 1.186, 21.975], [7.803, 1.151, 21.992], [4.419, 2.239, 25.551], [0.92, 2.244, 25.552], [4.533, 1.124, 21.827], [6.156, 2.454, 21.412], [9.67, 3.538, 25.179], [2.672, 10.259, 23.793], [9.802, 7.582, 21.377], [6.167, 3.535, 25.178], [2.611, 9.121, 19.995], [0.92, 7.492, 25.552], [9.674, 8.787, 25.18], [4.265, 10.259, 20.268], [2.671, 2.286, 23.593], [2.823, 6.495, 19.936], [4.42, 0.872, 24.078], [4.418, 6.121, 24.072], [4.348, 5.156, 20.311], [6.174, 7.533, 23.589], [4.401, 6.382, 21.978], [7.916, 2.24, 25.55], [0.92, 10.158, 20.426], [5.915, 3.832, 19.647], [2.572, 2.549, 21.364], [7.921, 7.489, 25.545], [0.92, 6.126, 24.076], [6.173, 7.791, 21.532], [0.916, 4.686, 25.605], [9.552, 0.74, 20.21], [2.733, 3.966, 19.934], [6.11, 9.307, 20.223], [4.419, 4.68, 25.6], [1.152, 5.274, 19.773], [0.993, 6.329, 21.799], [9.676, 2.288, 23.595], [2.671, 8.785, 25.178], [4.35, 8.884, 21.792], [6.095, 6.426, 20.074], [9.535, 9.313, 11.935], [8.01, 3.593, 21.165], [7.919, 4.682, 25.601], [4.641, 7.578, 16.599], [9.673, 10.259, 23.792], [7.922, 6.419, 21.87], [4.499, 5.132, 17.939], [6.17, 5.006, 23.786], [2.656, 7.753, 21.529], [9.648, 5.947, 19.927], [4.422, 7.487, 25.545], [2.669, 7.536, 23.592], [9.681, 7.538, 23.592], [0.937, 8.939, 22.001], [7.919, 6.121, 24.074], [8.121, 8.929, 21.434], [2.667, 5.008, 23.79], [7.92, 0.871, 24.079], [4.422, 9.929, 25.603], [7.919, 9.931, 25.604], [0.923, 9.934, 25.608], [2.907, 6.385, 16.821], [6.056, 3.002, 17.109], [3.03, 0.418, 16.289], [5.212, 9.824, 15.361], [1.372, 1.866, 12.796], [4.554, 9.894, 18.232], [7.485, 7.161, 10.985], [7.707, 2.142, 16.817], [7.354, 0.476, 16.718], [10.332, 8.619, 19.804], [1.319, 3.034, 14.209], [8.121, 8.398, 12.259], [2.613, 1.106, 20.04], [11.069, 8.902, 14.309], [1.996, 1.973, 15.824], [7.235, 6.815, 15.63], [3.749, 2.942, 15.254], [0.517, 1.042, 15.736], [10.333, 1.278, 12.372], [8.778, 7.208, 13.369], [3.969, 9.334, 16.663], [3.424, 7.552, 13.108], [1.789, 2.856, 17.268], [6.494, 1.18, 19.815], [7.793, 10.312, 20.118], [4.247, 2.602, 12.752], [7.31, 5.135, 18.019], [7.005, 9.022, 13.691]]}, "run_times": ["melt and quench of 2 cells with the learned potential PET-MAD, 64 runs (171 atoms): 2,789 to 5,677 s each on 4 vCPUs (AMD EPYC, Intel Xeon).", "r²SCAN relaxation, 128 runs (171 atoms): 146 to 1,477 s each on 16 vCPUs (AMD EPYC, Intel Xeon).", "HSE06 single point, 4 runs (171 atoms): 483 to 1,180 s each on 16 vCPUs (AMD EPYC, Intel Xeon)."]}